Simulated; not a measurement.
{"formula": "C4H8Cl3MoO2", "space_group": "P-1", "property": "magnetic ground state among collinear orders", "method": {"name": "r²SCAN+rVV10", "program": "dft", "known_error": "On insulators without a U in our tests, it told rightly whether a magnet has a net moment or is an antiferromagnet in 124 of 135, missed measured ordered moments by 0.4 μB on average, and gave an order to 9 of 22 that really have none. Its competing phases and elements may have used any of our builds. Put on one zero, their energies agreed within 0.13 meV per atom in nine of ten, but about one magnetic run in fifty ended in another state."}, "notes": ["The moments are spins alone, and a site's is that within a sphere whose radius is about 0.4 of its atom's shortest bond.", "A label such as O1 counts that element's sites, in the structure's order.", "Without a U, the gap in r²SCAN+rVV10 of a compound with moments on an open d shell can be several times too narrow."], "caution": "Some of these results are doubtful; see the notes after them.", "values": {"magnetic_order": "antiferromagnetic", "kind_of_order_is_decided_in_this_method": true, "net_moment_μB_per_formula_unit": 0.0, "site_moments_μB": {"Mo": [0.36, -0.36], "O1": [0.06, -0.06], "Cl1": [0.05, -0.05], "Cl3": [0.04, -0.04]}, "list_of_orders": [{"order": "the ground state's order (spins opposed in none of the Mo–Mo pairs at 4.11 Å, none at 4.82 Å, all at 6.45 Å and all at 6.80 Å)", "energy_meV_per_magnetic_atom": -2.0}, {"order": "spins opposed in none of the Mo–Mo pairs at 4.11 Å, all at 4.82 Å, all at 6.45 Å and all at 6.80 Å", "energy_meV_per_magnetic_atom": -2.0}, {"order": "spins opposed in none of the Mo–Mo pairs at 4.11 Å, none at 4.82 Å, all at 6.45 Å and none at 6.80 Å", "energy_meV_per_magnetic_atom": -1.8}, {"order": "spins opposed in none of the Mo–Mo pairs at 4.11 Å, all at 4.82 Å, all at 6.45 Å and none at 6.80 Å", "energy_meV_per_magnetic_atom": -1.8}, {"order": "spins opposed in all of the Mo–Mo pairs at 4.11 Å, all at 4.82 Å, all at 6.45 Å and none at 6.80 Å", "energy_meV_per_magnetic_atom": -1.8}, {"order": "parallel spins", "energy_meV_per_magnetic_atom": 0}]}, "structure": {"cell": {"a": 6.801, "b": 7.782, "c": 8.532, "alpha": 69.64, "beta": 86.51, "gamma": 86.74}, "sites": [["Mo", "2i", 0.0452, 0.4181, 0.252], ["H", "2i", 0.0234, 0.2014, 0.7063], ["H", "2i", 0.1096, 0.1217, 0.9152], ["H", "2i", 0.3495, 0.1613, 0.5898], ["H", "2i", 0.3547, 0.9747, 0.7807], ["H", "2i", 0.3641, 0.7774, 0.2801], ["H", "2i", 0.4291, 0.4996, 0.6148], ["H", "2i", 0.4394, 0.4835, 0.828], ["H", "2i", 0.4897, 0.8425, 0.0808], ["C", "2i", 0.1478, 0.1943, 0.7834], ["C", "2i", 0.3398, 0.1234, 0.7259], ["C", "2i", 0.4023, 0.4126, 0.7447], ["C", "2i", 0.4926, 0.2213, 0.7847], ["O", "2i", 0.1684, 0.4718, 0.3894], ["O", "2i", 0.1879, 0.3847, 0.7679], ["Cl", "2i", 0.1664, 0.8003, 0.5801], ["Cl", "2i", 0.1761, 0.6379, 0.9959], ["Cl", "2i", 0.2595, 0.1951, 0.206]], "relaxed_in": "r²SCAN+rVV10", "starting_structure": "a measured one from the Crystallography Open Database"}, "ground_state": {"method": "r²SCAN+rVV10", "program": "dft", "energy_above_hull_meV_per_atom": 103}, "notes_on_the_results": {"notes": ["By their coarse meshes of k-points, the list's energies can be several meV off.", "Spins are parallel out to 4.82 Å, and opposed in all of the Mo–Mo pairs at 6.45 Å and in all at 6.80 Å. The spins form alternating (110) layers, 5.1 Å apart.", "This is the lowest state found from 17 collinear starts. The list's distances and energies, per Mo, are from rougher runs with fewer k-points, on the structure relaxed from parallel spins. With the full k-points, and relaxed only where that promised a gain, this state lies 2.0 meV per Mo below parallel spins. Relaxing this order promised next to no gain, so its structure is the one to which the parallel start relaxed. The list leaves out further states, from −1.7 up."]}}